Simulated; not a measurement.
{"formula": "Sr2BiAuO6", "space_group": "C2/m", "property": "electronic permittivity and Born charges", "method": {"name": "HSE06 perturbation theory, with the ions held, on the structure from r²SCAN", "program": "dft", "known_error": "In our tests of HSE06 on 19 crystals without moments, the electronic permittivity was typically 2% from the measured one, and at worst 35% too low."}, "notes": ["The indices and the reflectance, at normal incidence, hold well below the gap and above the vibrations, and the polarisability is by Clausius and Mossotti's relation. A single permittivity is a mean over directions, and the single index and the reflectance follow from the mean electronic permittivity. The principal indices are listed lowest first, and the birefringence is their spread.", "Tensors have x along a and y in the plane of a and b, and a Born tensor is that of the atom at its site's listed position, with a row for each direction of the field. An element's sites are numbered in the structure's order.", "The structure's stability wasn't tested in HSE06.", "The values leave out spin–orbit coupling.", "The remaining notes are on the crystal's structure and ground state.", "In our tests on compounds of Rh, Ir, Pd, Pt or Au with oxygen or a halogen, the gap in r²SCAN was typically 30 to 50% narrower than HSE06's, which may itself be too wide."], "values": {"electronic_permittivity": 4.55, "refractive_index": 2.13, "principal_refractive_indices": [1.972, 2.209, 2.209], "birefringence": 0.237, "reflectance_below_the_gap": 0.131, "electronic_polarisability_Å3_per_formula_unit": 19.6, "electronic_permittivity_tensor": [[3.89, 0, 0.06], [0, 4.88, 0], [0.06, 0, 4.88]], "born_charges_e": [{"site": "Sr", "mean": 2.6, "tensor": [[2.69, 0, 0.33], [0, 2.4, 0], [0.4, 0, 2.72]]}, {"site": "Bi", "mean": 5.05, "tensor": [[4.34, 0, -0.46], [0, 6.13, 0], [-2.3, 0, 4.7]]}, {"site": "Au", "mean": 2.15, "tensor": [[-0.08, 0, 0.23], [0, 3.05, 0], [1.21, 0, 3.5]]}, {"site": "O1", "mean": -2.12, "tensor": [[-1.82, 0, -0.39], [0, -2.01, 0], [-0.08, 0, -2.54]]}, {"site": "O2", "mean": -2.04, "tensor": [[-1.5, -0.26, 0.09], [-0.17, -2.49, 1.13], [0.12, 1.09, -2.14]]}]}, "structure": {"cell": {"a": 11.363, "b": 5.587, "c": 5.153, "beta": 112.33}, "sites": [["Sr", "4i", 0.2609, 0, 0.7898], ["Bi", "2a", 0, 0, 0], ["Au", "2d", 0, 0.5, 0.5], ["O", "4i", 0.1846, 0, 0.2775], ["O", "8j", 0.0786, 0.2607, 0.8018]], "relaxed_in": "r²SCAN", "starting_structure": "a calculated one from the Alexandria database"}, "ground_state": {"method": "r²SCAN", "program": "dft", "energy_above_hull_meV_per_atom": 38, "magnetic_order": "none"}, "run_times": {"this_property": ["HSE06 single point (10 atoms, 30 k-points): 10 s on 16 vCPUs (AMD EPYC).", "HSE06 DFPT permittivity and Born charges with their ground state (10 atoms, 30 k-points, further k-points of its own for the field's response): 72 s on 16 vCPUs (Intel Xeon).", "Together these used 22 vCPU-minutes."]}}